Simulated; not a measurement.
{"formula": "Nb6Mo5Ge", "space_group": "Immm", "property": "optical response and colour of a metal", "method": {"name": "r²SCAN", "program": "dft", "known_error": "In our tests on 21 metals, its reflectance near 633 nm missed the measured one by 4 percentage points in the median, but by 19 to 28 in copper, TiN and AuAl₂, and in an earlier test by 38 in VN."}, "notes": ["The spectrum is that of independent particles, without local fields or spin–orbit coupling. The free electrons' damping isn't calculated, but taken as 0.1 eV. The transitions between bands are smeared by 0.1 eV, and their lifetimes, which would smooth peaks and dips, are left out.", "A reflectance is a flat surface's at normal incidence, and the colour is that of its mirror reflection in daylight. They and ε are means over polarisations. The film is free-standing and has that mean ε, and the sunlight is AM1.5G. The sphere is far smaller than the wavelength, and a value for a range is a mean over photon energy.", "The lowest plasmon is taken as the first energy at which ε₁ rises through zero with an ε₂ under 2, or under 5 if that zero is sharp. The strongest peak of energy loss can lie far higher. Over 8 eV ε₁ often grazes zero, so the plasmon can be many eV wide, and another zero could have counted. Its energy hasn't been tested against measurement."], "values": {"unscreened_plasma_energy_of_free_electrons_eV": 4.08, "least_unscreened_plasma_energy_over_polarisations_eV": 3.87, "polarisation_of_plasmon_and_onset": "along b", "lowest_plasmon_eV": 15.27, "interband_onset_eV": null, "reflectance_percent": {"450 nm": 57, "550 nm": 61, "633 nm": 62, "650 nm": 63}, "permittivity_at_633_nm": {"ε1": -0.59, "ε2": 34}, "interband_ε2": {"0.5 eV": 78, "0.75 eV": 75, "1 eV": 56, "1.25 eV": 46, "1.5 eV": 46, "2 eV": 33, "3 eV": 24, "5 eV": 16}, "plasmonic_quality_−ε1/ε2_at_633_nm": 0.02, "colour_CIELAB": {"L*": 82, "a*": 0, "b*": 3, "C*": 3}, "sunlight_absorbed_by_an_opaque_piece_percent": 36, "daylight_through_a_10_nm_film_percent": 13, "width_of_hyperbolic_range_eV": 0.0, "absorption_of_a_small_sphere_in_water_um2_per_um3": {"400 to 700 nm": 9.4, "700 to 1350 nm": 3.1}, "mean_interband_ε2_from_800_to_2500_nm": 59}, "structure": {"cell": {"a": 4.54, "b": 6.465, "c": 13.64}, "sites": [["Nb", "4g", 0, 0.2411, 0], ["Nb", "8l", 0, 0.2527, 0.3316], ["Mo", "2b", 0, 0.5, 0.5], ["Mo", "4i", 0, 0, 0.1686], ["Mo", "4j", 0.5, 0, 0.3393], ["Ge", "2c", 0.5, 0.5, 0]], "relaxed_in": "r²SCAN", "starting_structure": "a calculated one from the Alexandria database"}, "ground_state": {"method": "r²SCAN", "program": "dft", "energy_above_hull_meV_per_atom": 69, "magnetic_order": "none"}, "notes_on_the_results": {"notes": ["The free electrons' plasma energy is 4.08 eV (3.9 along a, 4.4 along b and 3.9 along c). The plasmon is given for light polarised along b, where the crystal conducts best. That polarisation's ε₁ first rises through zero at 0.89 eV, but with an ε₂ of 57 that is too damped to count as a plasmon. The lowest zero that is sharp, or has little loss, is the plasmon at 15.27 eV.", "For light polarised along b, the ε₂ of the transitions between bands is already over 1 at 0.3 eV, the lowest energy that is looked at, so no onset is given. A clear window, in which it stays under 1 just above the plasmon, is looked for only where the plasmon lies under 5 eV.", "At 633 nm, by axis, ε is 2.6 + 35i along a, −2.6 + 34i along b and −1.7 + 32i along c.", "The absorption of a small sphere of it in water has no strong, clear peak between 0.5 and 5 eV, but rises to 30 μm² per μm³ by 5 eV. The sphere's plasmon needs ε₁ near −3.5 and a small ε₂.", "From 2.25 eV to 3.15 eV, ε₁ is negative for one polarisation and positive for another, and that is the widest of several such stretches. But to count as hyperbolic it has to be larger in size than ε₂ in both, and no such range is 0.05 eV wide. Within that stretch it comes nearest at 3.05 eV, where ε is 1.4 + 23i along a, −1.4 + 22i along b and 0.90 + 25i along c."]}, "run_times": {"this_property": ["r²SCAN single point with independent-particle optics (12 atoms, 320 k-points, 160-point k-mesh for the optics, 197 bands, k·p interpolation between the k-points): 3.9 min on 4 vCPUs (AMD EPYC)."]}}